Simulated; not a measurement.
{"formula": "CsHg(CO3)2", "space_group": "C2/c", "property": "magnetic ground state among collinear orders", "method": {"name": "r²SCAN", "program": "dft", "known_error": "On insulators without a U in our tests, it told rightly whether a magnet has a net moment or is an antiferromagnet in 124 of 135, missed measured ordered moments by 0.4 μB on average, and gave an order to 9 of 22 that really have none. Its competing phases and elements may have used any of our builds. Put on one zero, their energies agreed within 0.13 meV per atom in nine of ten, but about one magnetic run in fifty ended in another state."}, "notes": ["The moments are spins alone, and a site's is that within a sphere whose radius is about 0.4 of its atom's shortest bond.", "A label such as O1 counts that element's sites, in the structure's order.", "The values leave out spin–orbit coupling."], "caution": "Some of these results are doubtful; see the notes after them.", "values": {"magnetic_order": "antiferromagnetic", "kind_of_order_is_decided_in_this_method": true, "net_moment_μB_per_formula_unit": 0.0, "site_moments_μB": {"C": [0.01, -0.01], "O1": [0.11, -0.11], "O2": [0.05, -0.05], "O3": [0.12, -0.12]}, "list_of_orders": [{"order": "the ground state's order (spins opposed in none of the O1–O1 pairs at 3.48 Å, all at 3.52 Å and all of the O1–O3 pairs at 3.96 Å)", "energy_meV_per_magnetic_atom": -1.7}, {"order": "spins opposed in all of the O1–O1 pairs at 3.48 Å, all at 3.52 Å and none of the O1–O3 pairs at 3.96 Å", "energy_meV_per_magnetic_atom": -1.7}, {"order": "parallel spins", "energy_meV_per_magnetic_atom": 0}]}, "structure": {"cell": {"a": 11.503, "b": 9.09, "c": 8.09, "beta": 126}, "sites": [["Cs", "4e", 0, 0.1932, 0.25], ["Hg", "4e", 0, 0.7, 0.25], ["C", "8f", 0.2345, 0.4136, 0.1199], ["O", "8f", 0.1385, 0.0939, 0.7182], ["O", "8f", 0.1592, 0.2904, 0.0567], ["O", "8f", 0.1798, 0.4698, 0.5197]], "relaxed_in": "r²SCAN", "starting_structure": "a calculated one from the Alexandria database"}, "ground_state": {"method": "r²SCAN", "program": "dft", "energy_above_hull_meV_per_atom": 59}, "notes_on_the_results": {"notes": ["By their coarse meshes of k-points, the list's energies can be several meV off.", "Spins are parallel out to 2.22 Å, and opposed in half of the O1–O1 pairs at 3.51 Å and in all of the O1–O3 pairs at 3.62 Å. Each spin is spread over several atoms or lies between them. The spin density's absolute value adds up to 1.04 μB per formula unit, and the moments within atomic spheres, without their signs, to 0.57. The state that counts as parallel spins has a net moment of 1.00 μB per formula unit.", "This is the lowest state found from 20 collinear starts. The list's distances and energies, per magnetic atom, are from rougher runs with fewer k-points, on the structure relaxed from parallel spins. With the two compared states relaxed and with the full k-points, this state lies 2.6 meV per magnetic atom below parallel spins. The list leaves out the starts that lost their opposed spins, or that were compared only on other k-points, and some higher states. On the structure relaxed from parallel spins, this order lies 2.1 meV per magnetic atom below them with the full k-points, and 2.1 below them with a finer mesh. The atoms that count as magnetic here are 2/3 of the O.", "In r²SCAN, a gap as narrow as this crystal's is often half the real one, or less."]}}